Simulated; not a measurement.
{"formula": "YPSe3S", "space_group": "P-1", "property": "point defect", "of": {"defect": "Ho on Y's site"}, "method": {"name": "r²SCAN+rVV10 supercell at one k-point, searched from several starting structures in PBEsol, corrected for its size, and set against HSE06's band edges, with the 4f electrons of Ho held in the core, as many as Ho³⁺ has", "program": "VASP 6.6.1, with our DFT code for the band edges and the permittivity, and pydefect 0.10.1 for the correction", "known_error": "This sort of defect wasn't checked systematically, but donors' levels deeper than 0.1 eV were 0.4 eV from measured ones on average, and anion vacancies' 0.6 eV; any level at which the 4f shell of Ho gains or loses an electron is missing, and so is any charge that needs one; formation energies were 0.5 eV off for Schottky and Frenkel pairs, nearly all in halides, and a like calculation of neutral oxygen vacancies was 0.8 eV off."}, "notes": ["Charges from +2 to −2 were calculated, in a supercell of 48 atoms whose images lie 11.0 Å apart. There, at one mean-value k-point, away from Γ, VASP relaxed 17 defect structures with PBEsol, and then, with r²SCAN+rVV10, the best at each charge that the defect held. A relaxation stops, often at its first step in the second functional, once it is predicted to gain under 4 meV more in the first or 8 meV in the second, and that gain is counted. One that runs out of steps may have up to 50 meV left. The size correction (after Kumagai and Oba) uses a static permittivity of 5.5 to 10.8 by axis.", "The 4f electrons of Ho are held in the core, so any band edge, level or trapping that they would bring is left out.", "The remaining notes are on the crystal's structure and ground state.", "The gap in r²SCAN+rVV10 is typically 20 to 30% too narrow, by our tests."], "caution": "Some of these results are doubtful; see the notes after them.", "structure": {"cell": {"a": 6.664, "b": 6.819, "c": 7.162, "alpha": 84.92, "beta": 88.39, "gamma": 80.21}, "sites": [["Y", "2i", 0.2122, 0.1963, 0.0662], ["P", "2i", 0.3076, 0.7704, 0.7986], ["Se", "2i", 0.0753, 0.0421, 0.7341], ["Se", "2i", 0.1225, 0.533, 0.7679], ["Se", "2i", 0.4276, 0.2614, 0.3846], ["S", "2i", 0.3949, 0.7772, 0.0727]], "relaxed_in": "r²SCAN+rVV10", "starting_structure": "a calculated one from the Open Quantum Materials Database"}, "values": {"host_band_gap_eV": 2.15, "stable_charges": [0], "transition_levels": [], "formation_energy_with_fermi_level_at_valence_band_top_eV": {"0": 0.04, "-2": 5.19}, "formation_energy_with_fermi_level_in_mid_gap_eV": 0.04, "growth_for_these_energies": {"favours_the_defect": "most", "chemical_potentials_from_elements_at_0_K_eV": {"Ho": -5.34, "Y": -5.39}, "in_equilibrium_with": ["the phases into which the crystal would decompose, in its place", "solid YPS₄ from the Materials Project", "solid HoPS₄ from the Materials Project"]}}, "ground_state": {"method": "r²SCAN+rVV10", "program": "our DFT code", "energy_above_hull_meV_per_atom": 15, "magnetic_order": "none"}, "notes_on_the_results": {"notes": ["Aligned by the mean electrostatic potential, HSE06's valence-band top lies 0.30 eV below r²SCAN+rVV10's, and its conduction-band bottom 0.27 eV above r²SCAN+rVV10's, whose gap is 1.58 eV with the supercell's settings. Unless it is said below, a deep level stays put while those edges move, so its depth changes by that edge's shift.", "No negative state was found to be stable in the gap (though the crossing (0/−2) lies only 0.43 eV inside the conduction band).", "At a charge of 0, it has 2 S at 2.79 to 2.89 Å, 5 Se at 2.82 to 2.96 Å and 1 P at 3.41 Å, where Y had 2 S at 2.80 to 2.91 Å, 5 Se at 2.83 to 2.99 Å and 1 P at 3.42 Å. At a charge of +1 the defect has the localised hole. It is shared by two Se, which close from 3.75 to 3.14 Å and hold 36% of its orbital each.", "These energies put the crystal 15 meV per atom above its competing phases of other formulas, which is within the functional's error, so it is taken as level with them, which narrows the chemical potentials' range or fixes them.", "The following capture's numbers are only for information, and aren't settled, since the energy of one of its two charges isn't. At a charge of +1 the defect can capture an electron from the conduction-band bottom, which frees 1.87 eV. The atoms then move, by 4.8 amu^½ Å in mass-weighted distance, and give 0.54 eV to phonons, so the emission peaks at 1.33 eV. Of that relaxation, 0.07 eV is the correction for the cell's size, mostly for the ions' polarisation beyond it. The motion and its forces are only those within the cell. By the forces that set off that motion, the phonons' mean energy is 32 meV, and so the Huang–Rhys factor is 17. That makes the band 0.31 eV wide at half its height in the cold, and 0.42 eV at 300 K. The two states' parabolas cross 0.82 eV up, which is the classical barrier to capture without light. Any error in HSE06's gap passes into these energies.", "A hole traps itself beside it by 0.28 eV, and in the perfect crystal by 0.25 eV, so the defect hardly binds it, and the energy and levels at a charge of +1 aren't counted.", "These numbers aren't settled, and are only for information. With the Fermi level at the valence-band top, the formation energy came out at 1.24 eV at a charge of +2 and −0.24 eV at +1. A localised carrier's energy is from an orbital of the distorted cell without it, and moves with its band edge from r²SCAN to HSE06. Counted from the valence-band top, the runs put the level (+1/0) at 0.28 eV.", "At a charge of −2, where it isn't stable, the last carriers may be the band's own, which only so small a cell holds near the defect. An electron that might trap itself beside it wasn't sought. Only the nearest neighbours are listed, so longer bonds may be left out.", "The remaining notes are on the crystal's structure and ground state.", "Another structure of this formula, one from OQMD in space group P-1 too but with its atoms arranged differently, lies 13 meV per atom below the crystal."]}, "run_times": {"this_property": ["Our DFT code, r²SCAN single point (12 atoms, 36 k-points): 11 s on 4 vCPUs (AMD EPYC).", "Our DFT code, r²SCAN single point (12 atoms, 140 k-points): 12 s on 16 vCPUs (AMD EPYC).", "Our DFT code, r²SCAN single point with band energies, 2 runs (12 atoms, 36 k-points): 9 s (bands at 66 k-points) and 17 s (bands at 126 k-points) on 16 vCPUs (AMD EPYC).", "Our DFT code, r²SCAN single point with band energies, 3 runs (12 atoms): from 16 s (60 k-points, bands at 4 k-points) to 18 s (36 k-points, bands at 15 k-points) on 4 vCPUs (AMD EPYC), summing to 51 s.", "Our DFT code, HSE06 single point with band energies (12 atoms, 36 k-points, bands at 5 k-points): 3.5 min on 16 vCPUs (AMD EPYC).", "Our DFT code, r²SCAN DFPT Γ-point phonons, permittivity and Born charges with their ground state (12 atoms, 48 k-points, further k-points of its own for the field's response): 71 s on 16 vCPUs (Intel Xeon).", "pydefect, finite-size charge corrections, 21 runs: 2 to 4 s each on 4 vCPUs, summing to 63 s.", "Its runs, timed or not, include those on the perfect crystal, and any on an element, but not those behind its hull of competing phases."]}}